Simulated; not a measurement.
{"formula": "Sr2LaInSe5", "space_group": "Cmc2_1", "property": "orbital make-up of the electronic states", "method": {"name": "r²SCAN+rVV10, with Löwdin's projections of the states", "program": "our DFT code", "known_error": "In our tests on 61 crystals, our DFT code and VASP agreed within 0.05 eV on a centre and 1 point on a share nine times in ten, but another choice of orbitals often changes a share by 10 to 60% of itself, and typically moves a centre by 0.1 eV, or by 0.3 for an early metal's d and 0.7 for a metal's p."}, "notes": ["Our DFT code projects the states on free atoms' orbitals, made orthogonal by Löwdin's method, and our own script averages over energy, so counts and shares are approximate.", "A shell's centre is the mean energy of the middle 80% of its filled states, over all its element's atoms, and its marks are the means around their 10% and 90% points. Its count includes its share of the bonds, so a formally empty shell has one too.", "Energies are from the valence-band top, and states are counted down to −12 eV, or −17 for La 5d, In 5s, In 5p and Se 4p. A shell may have gaps between its marks, so its centre is a mean and needn't be a level. Weight in a distant band can pull a mark far out, and the centre too.", "The shares of the highest filled and the lowest empty state are means over any states that are degenerate with them. Those within 0.3 eV can differ, since a flatter band nearby can outweigh that state.", "The rest of the states lies in shells that aren't named, such as most elements' outer s, or in no orbital, as between the atoms. Most metals' empty p shells aren't projected on, so their neighbours' counts and shares take in part of that weight.", "The empty d shell of Sr is projected on for the shares, and not for the counts.", "The d shells of Sr and La are wide enough to take in part of the neighbours' states, so their weight in the filled states can be too high.", "The f shell of La is empty in the free atom, so its count is mixed in from other states, and its weight in the filled states depends much on the projection.", "These states are calculated without spin–orbit coupling, which would split In 5p and Se 4p.", "The remaining notes are on the crystal's structure and ground state.", "The gap in r²SCAN+rVV10 is typically 20 to 30% too narrow, by our tests."], "structure": {"cell": {"a": 4.26, "b": 18.636, "c": 12.938}, "sites": [["Sr", "4a", 0, 0.1127, 0], ["Sr", "4a", 0, 0.1277, 0.3663], ["La", "4a", 0, 0.2123, 0.664], ["In", "4a", 0, 0.4541, 0.2388], ["Se", "4a", 0, 0.0463, 0.6223], ["Se", "4a", 0, 0.2888, 0.0062], ["Se", "4a", 0, 0.3193, 0.3234], ["Se", "4a", 0, 0.3677, 0.6802], ["Se", "4a", 0, 0.4933, 0.9181]], "relaxed_in": "r²SCAN+rVV10", "starting_structure": "a calculated one from the Alexandria database"}, "values": {"filled_shells": {"La 5d": {"electrons_per_atom": 1.8, "centre_eV": null, "lower_mark_eV": null, "upper_mark_eV": -0.7}, "La 4f": {"electrons_per_atom": 0.2, "centre_eV": -0.87, "lower_mark_eV": -3.7, "upper_mark_eV": -0.2}, "In 5s": {"electrons_per_atom": 1.0, "centre_eV": -5.81, "lower_mark_eV": -12.3, "upper_mark_eV": -3.4}, "In 5p": {"electrons_per_atom": 1.7, "centre_eV": null, "lower_mark_eV": null, "upper_mark_eV": -1.3}, "Se 4p": {"electrons_per_atom": 4.9, "centre_eV": -1.51, "lower_mark_eV": -3.4, "upper_mark_eV": -0.4}}, "shares_within_0.3_eV_of_the_valence_band_top_percent": {"Se 4p": 88, "Sr 4d": 3, "La 4f": 3, "La 5d": 2, "In 5p": 1, "the rest": 3}, "shares_within_0.3_eV_of_the_conduction_band_bottom_percent": {"In 5s": 39, "Se 4p": 28, "In 5p": 7, "Sr 4d": 6, "La 5d": 4, "La 4f": 1, "the rest": 15}, "shares_of_the_highest_filled_state_percent": {"Se 4p": 90, "La 4f": 4, "La 5d": 1, "Sr 4d": 1, "In 5p": 1, "the rest": 2}, "shares_of_the_lowest_empty_state_percent": {"In 5s": 40, "Se 4p": 25, "In 5p": 6, "Sr 4d": 6, "La 5d": 2, "La 4f": 1, "the rest": 21}}, "ground_state": {"method": "r²SCAN+rVV10", "program": "our DFT code", "energy_above_hull_meV_per_atom": 39, "magnetic_order": "none"}, "notes_on_the_results": {"notes": ["Part of La 5d lies far down, among the s bands, which pull its lower mark down to −10.9 eV, and can pull its centre too, which comes out at −2.64 eV, so neither is given as a value.", "Part of In 5p lies far down, among the s bands, which pull its lower mark down to −12.5 eV, and can pull its centre too, which comes out at −5.07 eV, so neither is given as a value."]}, "run_times": {"this_property": ["Our DFT code, r²SCAN+rVV10 single point with density of states, 2 runs (18 atoms, 108 k-points, 980-point k-mesh for the density of states): 3.0 to 3.2 min each on 16 vCPUs (AMD EPYC).", "Of these, the runs added for the analysis of the shells (methods run: r²SCAN+rVV10) used 51 vCPU-minutes.", "Of these, the runs added for the analysis of the band edges (methods run: r²SCAN+rVV10) used 48 vCPU-minutes.", "A calculation may also rest on runs that weren't added for it."]}}